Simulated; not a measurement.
{"formula": "Ag6I5Cl", "space_group": "P3m1", "property": "electric field gradients and quadrupole couplings", "method": {"name": "r²SCAN+rVV10", "program": "dft", "known_error": "In our tests on 74 crystals, 83 quadrupole couplings of various elements lay typically 10% from the measured ones, and within 25% four times in five, though small ones can be far off."}, "notes": ["The gradients are for atoms at rest. Vzz is the tensor's principal value of largest size. A coupling is the size of eQVzz/h, for the isotope's tabulated quadrupole moment Q (Stone, IAEA, INDC(NDS)-0833, 2021). A site's number counts its element's sites in the structure's order.", "Spin–orbit coupling is left out, which can move the gradients at and beside I. In our tests it moved some heavy elements' by next to nothing, and Bi's in Bi₂Se₃ by over half.", "The remaining notes are on the crystal's structure and ground state.", "r²SCAN+rVV10 puts Cu's and Ag's filled d levels too high, so such a compound's gap is typically 1 to 2 eV too narrow, and can close.", "With spin–orbit coupling a gap in r²SCAN+rVV10 is usually too narrow, so it needn't be nearer the real one than the gap without."], "values": {"sites": {"Ag1": {"Vzz_1e21_V_per_m2": -0.96, "asymmetry": 0.0}, "Ag2": {"Vzz_1e21_V_per_m2": -0.93, "asymmetry": 0.0}, "Ag3": {"Vzz_1e21_V_per_m2": -1.08, "asymmetry": 0.0}, "Ag4": {"Vzz_1e21_V_per_m2": 0.034, "asymmetry": 0.0}, "Ag5": {"Vzz_1e21_V_per_m2": -1.06, "asymmetry": 0.0}, "Ag6": {"Vzz_1e21_V_per_m2": -1.22, "asymmetry": 0.0}, "I1": {"Vzz_1e21_V_per_m2": 20.1, "asymmetry": 0.0, "isotope": "127I", "quadrupole_coupling_size_MHz": 334, "highest_NQR_line_MHz": 100}, "I2": {"Vzz_1e21_V_per_m2": 20.0, "asymmetry": 0.0, "isotope": "127I", "quadrupole_coupling_size_MHz": 333, "highest_NQR_line_MHz": 99.9}, "I3": {"Vzz_1e21_V_per_m2": 22.2, "asymmetry": 0.0, "isotope": "127I", "quadrupole_coupling_size_MHz": 369, "highest_NQR_line_MHz": 111}, "I4": {"Vzz_1e21_V_per_m2": 15.1, "asymmetry": 0.0, "isotope": "127I", "quadrupole_coupling_size_MHz": 252, "highest_NQR_line_MHz": 75.6}, "I5": {"Vzz_1e21_V_per_m2": 20.6, "asymmetry": 0.0, "isotope": "127I", "quadrupole_coupling_size_MHz": 342, "highest_NQR_line_MHz": 103}, "Cl": {"Vzz_1e21_V_per_m2": 0.93, "asymmetry": 0.0, "Vzz_axis": "along c (towards a neighbouring Ag)", "isotope": "35Cl", "quadrupole_coupling_size_MHz": 1.84, "highest_NQR_line_MHz": 0.922}}}, "structure": {"cell": {"a": 4.428, "c": 21.582}, "sites": [["Ag", "1a", 0, 0, 0], ["Ag", "1a", 0, 0, 0.3153], ["Ag", "1a", 0, 0, 0.6544], ["Ag", "1b", "1/3", "2/3", 0.2348], ["Ag", "1b", "1/3", "2/3", 0.9293], ["Ag", "1c", "2/3", "1/3", 0.5841], ["I", "1a", 0, 0, 0.5217], ["I", "1a", 0, 0, 0.8672], ["I", "1b", "1/3", "2/3", 0.062], ["I", "1b", "1/3", "2/3", 0.371], ["I", "1c", "2/3", "1/3", 0.7168], ["Cl", "1a", 0, 0, 0.1948]], "relaxed_in": "r²SCAN+rVV10", "starting_structure": "a calculated one, made by putting other elements into a structure from the Materials Project or the Crystallography Open Database and relaxing it with the learned potential PET-OMat"}, "ground_state": {"method": "r²SCAN+rVV10", "program": "dft", "energy_above_hull_meV_per_atom": 23, "magnetic_order": "none"}, "notes_on_the_results": {"notes": ["By Löwdin's projections, Cl's p orbital along the axis of Vzz holds 1.85 electrons, and the two across it 1.87 each on average. These counts move charge from anions to cations, so they compare only between sites with like neighbours, and to about 0.03 electron. In our tests an imbalance of under 0.2 electron followed the gradient poorly."]}, "run_times": {"this_property": ["r²SCAN+rVV10 single point with electric field gradients (12 atoms, 144 k-points): 51 s on 4 vCPUs (Intel Xeon).", "r²SCAN+rVV10 single point (12 atoms, 144 k-points): 75 s on 4 vCPUs (Intel Xeon).", "Together these used 8.4 vCPU-minutes."]}}